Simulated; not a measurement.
{"what": "the N 1s and Ga 2p XPS lines at a defect", "defect": "a dangling bond on N, backed by three Ga", "place": "1.0 Å into the Al₀.₂₅Ga₀.₇₅N from interface 2, the N face, (000-1), of Al₀.₂₅Ga₀.₇₅N under Si₃N₄", "stack": "Si₃N₄ on the polar faces of Al₀.₂₅Ga₀.₇₅N", "series": ["XPS lines: the dangling bonds of one stack, in a stack of Si₃N₄ on the polar faces of Al₀.₂₅Ga₀.₇₅N", "XPS lines: the dangling bond left at site 174 in a stack of Si₃N₄ on the polar faces of Al₀.₂₅Ga₀.₇₅N, and in stacks of the same bonding, by the channel's share of Al"], "model": "The clean cell has 292 atoms and is 11.5 × 11.5 Å in the plane. It repeats 12 Å of Al₀.₂₅Ga₀.₇₅N and 11 Å of amorphous Si₃N₄, with no vacuum. In the plane the Al₀.₂₅Ga₀.₇₅N has r²SCAN's lattice constant of GaN (a = 3.184 Å). About a quarter of each plane's cations are Al, at random, but its band edges are an ordered alloy's. The film is one small network of about 3.0 g/cm³, which stands in for the glass. 10% of its atoms are H, which its band edges and permittivity leave out. Interface 1 has ten Ga–N and three Al–N bonds to the film. Interface 2 has seven N–Si bonds to the film, with three threefold N atoms left unbonded to it. Both faces' bonding was chosen by counting electrons, to fill every bond and to offset the crystal's polarisation. In r²SCAN the highest filled level, which lies mostly on N in the film, is 0.5 eV over the channel's valence edge. The cell has one twofold N atom, five fourfold N atoms and one fivefold Si atom. The cell has the bonds of a model of Si₃N₄ on the polar faces of GaN. That is one of 48 networks that were annealed by switching bonds under a model of springs, with 21 H atoms on chosen sorts of site. The learned potential PET-MAD relaxed the lowest, and r²SCAN chose among eight for a low energy, a clean gap, a small field in the channel and a usual density. The cell was aged until 47 anneals and pushes with PET-MAD proposed nothing that r²SCAN put 0.01 eV lower. r²SCAN then relaxed its atoms and its period. A real interface has many local structures, and this is only one.", "method": "XPS binding energies by ΔSCF in VASP 6.6.1, with plane waves to 420 eV and PAW potentials, in the screened hybrid HSE06, the meta-GGA r²SCAN and the GGA PBEsol, each self-consistent. A binding energy is the total energy with one core electron taken from one atom, less the ground state's, with the atoms held. The valence electrons relax about the hole. The hole is spherical and has no spin, and the other core electrons are frozen, so there are no multiplets, spin–orbit splittings, satellites or widths. The structures were relaxed beforehand in our DFT code's HSE06. The runs have the one k-point (¼, ¼, ¼). The electron leaves the cell, and the hole's periodic images are removed by this study's own solution of Komsa and Pasquarello's model, with the layers' calculated optical permittivities. That leaves a lone hole at its nearest interface, with the thick layer on each side going on for ever, and with any layer of under 8.5 Å between them as it is. No layer has free carriers. The defect has the lowest form that a search found near its site, from starts that were built by rule or proposed by learned potentials. It's named as it was built, and its bonds show what it became. Only a few of the added and near atoms have a hole. Most near ones were picked for a bond to an added atom or for the largest change of their potential in our DFT code, so they aren't typical. Each charge has the spin that a search for lower electronic states found in our DFT code, and keeps it with the hole. Of the charges that stayed at the defect, those given are up to three that HSE06 has lowest as the Fermi level crosses the gap of Al₀.₂₅Ga₀.₇₅N, with the one at its top, and the neutral one of a bare O vacancy. None under −4 was tried, and those over +4 only for some impurities and added protons. The defect's own images are removed by that model too, with static permittivities, and its cell is lined up with the clean stack at the far atoms. The PAW files are Al_GW, Ga_d, H, N and Si_GW. VASP's warning from BRMIX comes once, as a charged cell's run starts from neutral atoms' densities, and is harmless there. Where mixing didn't settle, a run went on by direct minimisation, and any error from FEXCP is that first try's.", "known_errors": "Against measurements, this study's HSE06 values (r²SCAN's at metals) were off on average by 0.32 eV (28.4%) in 55 shifts of atoms at interfaces or defects (with the right sign in 50 of the 51 of 0.3 eV or more), 0.33 eV (12.1%) in 16 shifts between layers (with the right sign in 16 of the 16 of 0.3 eV or more) and 0.42 eV (42% of a typical shift of 1 eV) in 38 lines counted from another element's or from a metal's Fermi level. Our marks are 25% with nine right signs in ten for each of the first two groups, and 0.5 eV for the third. By those, the first misses. Without GeO₂'s values, whose miss led us to change Ge's PAW file, the first group was 0.29 eV (26.6%) off, and the first misses. 49 more measured values have no calculated one. A measured peak's assignment to a bonding is itself often inferred, and some were measured on another shell, as Ga's and Ge's 3d. Of the shifts in the first two groups, Ga's 6 were 0.39 eV (55%) off, too small. As a test of the frozen core, HSE06's shifts between gas molecules were set against all-electron ΔSCF in PySCF: N 1s was, on average over 5 shifts, 0.07 eV (2%) off; Ga 2p was, on average over 2 shifts, 0.08 eV (5%) too large. In r²SCAN, a cell of twice the area moved six shifts in three clean stacks by up to 0.04 eV (4% of a shift of 1 eV), and a 4 × 4 mesh of k-points by up to 0.01. A shift between two layers includes this model's interface dipole. Its error can only be judged from the band offsets, which have the functional's own error too. In our DFT code's HSE06 its barrier for holes from Al₀.₂₅Ga₀.₇₅N into amorphous Si₃N₄, at its (0001) face, is 0.83 eV (19% of the latter layer's calculated gap) under one laboratory's measurement. Over this study's defects the size checks average 0.02, 0.03 and 0.07 eV at charges 0, ±1 and ±2 (about 9, 3 and 6% of the initial-state changes), though far-reaching forms have none. At ±3 and ±4, where few have one, the correction for the defect's images averages 0.4 eV (25%). No higher charge has one, so those are the least sure. ", "notes": ["An unpaired electron splits the lines of the atoms that it lies on, and the values are of the mean.", "No value is given where it wasn't run, as r²SCAN's hole had drawn electrons into an empty level. That is so in HSE06 for N13 in charge 0.", "No value is given where the hole pulls an empty level under the filled ones, and draws electrons into it, which sudden photoemission need not do. That is so in r²SCAN and PBEsol for N13 in charge 0 and Ga27 in charge 0."], "conventions": "A shift is positive where the binding energy is higher, and counts from a layer's mean line in the clean stack: N 1s and Ga 2p from that of the Al₀.₂₅Ga₀.₇₅N. A mean line is that of the layer's regular inner atoms, with their mean initial state and the mean screening of up to three of them. A shift's initial-state part is that of the core's Kohn–Sham level in the ground state, and its final-state part is the rest, which comes from how the hole is screened. Each binding energy is calculated as a difference from the same line in a gas, and put on an absolute scale by the measured N 1s at 405.56 eV in NH₃ (as given in Huang, J. Chem. Theory Comput., 20, 7990, 2024). A shift uses no measured value. The valence edge of Al₀.₂₅Ga₀.₇₅N is its bulk's, at the layer's middle in the clean stack, in each functional's own bands, and a crystal's includes spin–orbit coupling. Its distance from this cell's last filled level is our DFT code's, with r²SCAN's for PBEsol. A measurement from the Fermi level is higher by that level's height over the edge. An IAO charge is an atom's charge in our DFT code's intrinsic atomic orbitals, in HSE06, without the hole. Atoms keep their numbers in the clean stack. A depth counts from the plane that divides two layers, which an interface's own atoms can lie on either side of. Interface 1 is the metal face, (0001), of Al₀.₂₅Ga₀.₇₅N under Si₃N₄. Interface 2 is the N face, (000-1), of Al₀.₂₅Ga₀.₇₅N under Si₃N₄. Added atoms follow the last. A change is an atom's binding energy with the defect, less its own in the clean stack. Places in Å count from the defect's centre, with z across the layers. A size check is what a cell of twice the area, relaxed again, would add to a line's initial-state part, going by the potential at that atom in our DFT code's HSE06. The values don't include it.", "mean_lines_of_the_clean_stack": [{"line": "Ga 2p", "layer": "Al₀.₂₅Ga₀.₇₅N", "inner_atoms": 33, "of_which_a_hole_counts_in_the_mean": 1, "shift_eV": "the zero", "Ga 2p binding energy from the valence edge of Al₀.₂₅Ga₀.₇₅N, less that of gaseous GaCl₃ from the vacuum, eV": {"HSE06": -11.27, "r²SCAN": -10.68, "PBEsol": -10.37}, "standard_deviation_of_their_initial_state_shifts_in_PBEsol_eV": 0.07, "slope_of_the_layer's_initial_state_shifts_along_z_in_PBEsol_eV_per_nm": -0.14, "part of the line that is screening by the other layers, in the continuum model, eV": 0.01}, {"line": "N 1s", "layer": "Al₀.₂₅Ga₀.₇₅N", "inner_atoms": 45, "of_which_a_hole_counts_in_the_mean": 1, "shift_eV": "the zero", "N 1s binding energy from the valence edge of Al₀.₂₅Ga₀.₇₅N, eV": {"HSE06": 395.01, "r²SCAN": 395.48, "PBEsol": 395.91}, "standard_deviation_of_their_initial_state_shifts_in_PBEsol_eV": 0.23, "slope_of_the_layer's_initial_state_shifts_along_z_in_PBEsol_eV_per_nm": -0.14, "part of the line that is screening by the other layers, in the continuum model, eV": 0.01}, {"line": "N 1s", "layer": "amorphous Si₃N₄", "inner_atoms": 38, "of_which_a_hole_counts_in_the_mean": 3, "shift_eV": {"HSE06": 0.16, "r²SCAN": 0.19, "PBEsol": 0.14}, "N 1s binding energy from the valence edge of Al₀.₂₅Ga₀.₇₅N, eV": {"HSE06": 395.16, "r²SCAN": 395.67, "PBEsol": 396.05}, "standard_deviation_of_their_initial_state_shifts_in_PBEsol_eV": 0.32, "slope_of_the_layer's_initial_state_shifts_along_z_in_PBEsol_eV_per_nm": 0.28, "part of the line that is screening by the other layers, in the continuum model, eV": -0.02}], "the_same_atoms_in_the_clean_stack": [{"atom": "N13", "place": "0.9 Å into the Al₀.₂₅Ga₀.₇₅N from interface 2", "bonds_angstrom": {"H174": 1.024, "Ga27": 1.926, "Ga26": 1.932, "Ga29": 1.943}, "iao_charge": -0.83, "N 1s shift, eV": {"HSE06": 0.91, "r²SCAN": 0.93, "PBEsol": 0.84}, "parts_of_PBEsol's_shift_eV": {"initial_state": 0.51, "final_state": 0.33}}, {"atom": "Ga27", "place": "1.5 Å into the Al₀.₂₅Ga₀.₇₅N from interface 2", "bonds_angstrom": {"N42": 1.908, "N13": 1.926, "N14": 1.93, "N11": 1.945}, "iao_charge": 0.91, "Ga 2p shift, eV": {"HSE06": 0.4, "r²SCAN": 0.4, "PBEsol": 0.38}, "parts_of_PBEsol's_shift_eV": {"initial_state": 0.27, "final_state": 0.11}}], "with_the_defect": [{"charge": "0", "net_spin_moment_mu_B": 1, "hirshfeld_spins_in_dft's_HSE06": {"N13": 0.71}, "Fermi levels at which our DFT code's HSE06 has it lowest of the charges that stayed at the defect, in eV over the valence edge of Al₀.₂₅Ga₀.₇₅N where that layer comes nearest, in a gap of 3.72 eV": [0.0, 1.59], "place": "1.0 Å into the Al₀.₂₅Ga₀.₇₅N from interface 2", "atoms_with_a_hole": [{"atom": "N13", "which": "0.0 Å from the defect's centre", "place": "1.0 Å into the Al₀.₂₅Ga₀.₇₅N from interface 2", "bonds_angstrom": {"Ga27": 1.913, "Ga29": 1.919, "Ga26": 1.924}, "bond_angles_degrees": [113, 117, 118], "iao_charge": -0.6, "size_check_eV": 0.0}, {"atom": "Ga27", "which": "1.9 Å from the defect's centre", "place": "1.5 Å into the Al₀.₂₅Ga₀.₇₅N from interface 2", "bonds_angstrom": {"N13": 1.913, "N14": 1.924, "N42": 1.932, "N11": 1.939}, "iao_charge": 0.9, "Ga 2p shift, eV": {"HSE06": 0.29}, "change_eV": {"HSE06": -0.11}, "size_check_eV": 0.0}], "near_atoms_angstrom": {"N13": [0.0, 0.0, 0.0], "Ga27": [-1.34, 1.28, 0.46], "Ga29": [1.83, 0.51, 0.27], "Ga26": [-0.5, -1.81, 0.41], "N44": [1.77, 0.49, 2.25], "Ga58": [0.0, -0.01, 2.92], "N41": [-0.51, -1.82, 2.34], "N42": [-1.39, 1.26, 2.39], "N173": [0.17, 1.62, -2.61], "N10": [0.84, -2.96, -0.35], "N11": [-3.09, 0.69, -0.13], "N246": [1.51, -1.11, -2.58], "N14": [-0.86, 3.08, -0.03], "N15": [2.24, 2.34, -0.21], "N8": [-2.25, -2.33, -0.27], "N3": [3.2, -0.72, -0.5], "H161": [-1.02, 3.0, -1.02]}, "PBEsol's initial-state changes of the near atoms' lines, with no hole, eV": {"N13 1s": 0.13, "Ga27 2p": -0.17, "Ga29 2p": -0.18, "Ga26 2p": -0.15, "N44 1s": -0.05, "Ga58 2p": -0.09, "N41 1s": -0.05, "N42 1s": -0.06, "N173 1s": 0.25, "N10 1s": -0.07, "N11 1s": -0.06, "N246 1s": 0.06, "N14 1s": -0.05, "N15 1s": -0.06, "N8 1s": -0.06, "N3 1s": -0.06}}, {"charge": "−1", "net_spin_moment_mu_B": 0, "Fermi levels at which our DFT code's HSE06 has it lowest of the charges that stayed at the defect, in eV over the valence edge of Al₀.₂₅Ga₀.₇₅N where that layer comes nearest, in a gap of 3.72 eV": [1.59, 3.72], "place": "1.0 Å into the Al₀.₂₅Ga₀.₇₅N from interface 2", "atoms_with_a_hole": [{"atom": "N13", "which": "0.0 Å from the defect's centre", "place": "1.0 Å into the Al₀.₂₅Ga₀.₇₅N from interface 2", "bonds_angstrom": {"Ga26": 1.843, "Ga27": 1.845, "Ga29": 1.855}, "bond_angles_degrees": [112, 114, 116], "iao_charge": -0.93, "N 1s shift, eV": {"HSE06": -1.53, "r²SCAN": -1.47, "PBEsol": -1.38}, "parts_of_PBEsol's_shift_eV": {"initial_state": -1.31, "final_state": -0.07}, "change_eV": {"HSE06": -2.44, "r²SCAN": -2.4, "PBEsol": -2.22}, "parts_of_PBEsol's_change_eV": {"initial_state": -1.83, "final_state": -0.39}, "size_check_eV": -0.01}, {"atom": "Ga27", "which": "1.8 Å from the defect's centre", "place": "1.5 Å into the Al₀.₂₅Ga₀.₇₅N from interface 2", "bonds_angstrom": {"N13": 1.845, "N14": 1.955, "N42": 1.961, "N11": 1.966}, "iao_charge": 0.88, "Ga 2p shift, eV": {"HSE06": -0.57, "r²SCAN": -0.55, "PBEsol": -0.51}, "parts_of_PBEsol's_shift_eV": {"initial_state": -0.59, "final_state": 0.08}, "change_eV": {"HSE06": -0.97, "r²SCAN": -0.95, "PBEsol": -0.89}, "parts_of_PBEsol's_change_eV": {"initial_state": -0.86, "final_state": -0.03}, "size_check_eV": -0.02}], "near_atoms_angstrom": {"N13": [0.0, 0.0, 0.0], "Ga26": [-0.46, -1.72, 0.49], "Ga27": [-1.26, 1.23, 0.54], "Ga29": [1.75, 0.51, 0.34], "Ga58": [0.02, 0.01, 2.97], "N44": [1.82, 0.52, 2.35], "N10": [0.87, -2.93, -0.26], "N41": [-0.49, -1.82, 2.45], "N42": [-1.37, 1.29, 2.49], "N11": [-3.07, 0.71, -0.03], "N246": [1.56, -1.08, -2.53], "N173": [0.28, 1.75, -2.61], "N14": [-0.83, 3.08, 0.05], "N8": [-2.22, -2.31, -0.17], "H161": [-0.95, 2.93, -0.94], "N15": [2.26, 2.35, -0.12], "H163": [-3.04, 0.74, -1.05]}, "PBEsol's initial-state changes of the near atoms' lines, with no hole, eV": {"N13 1s": -1.83, "Ga26 2p": -0.87, "Ga27 2p": -0.86, "Ga29 2p": -0.83, "Ga58 2p": -0.49, "N44 1s": -0.57, "N10 1s": -0.42, "N41 1s": -0.59, "N42 1s": -0.58, "N11 1s": -0.47, "N246 1s": -0.42, "N173 1s": -0.54, "N14 1s": -0.45, "N8 1s": -0.43, "N15 1s": -0.48}}], "agreement_of_the_functionals_on_the_changes": {"margin": 0.1, "all methods": {"on_each_atom's_sign": {"agree": 2, "disagree": 0}, "on_each_pair's_order": {"agree": 1, "disagree": 0}}, "r²SCAN against HSE06": {"on_each_atom's_sign": {"agree": 2, "disagree": 0}, "on_each_pair's_order": {"agree": 1, "disagree": 0}, "mean_difference": 0.03, "mean_absolute_difference_as_percent_of_the_mean_size": 1.8, "mean_absolute_difference_in_changes_between_atoms_as_percent_of_their_mean_size": 1.4}, "PBEsol against HSE06": {"on_each_atom's_sign": {"agree": 2, "disagree": 0}, "on_each_pair's_order": {"agree": 1, "disagree": 0}, "mean_difference": 0.15, "mean_absolute_difference_as_percent_of_the_mean_size": 8.8, "mean_absolute_difference_in_changes_between_atoms_as_percent_of_their_mean_size": 9.5}}, "median minutes for one hole on 32 CPUs, with each functional starting from the last one's orbitals": {"PBEsol": 5.0, "r²SCAN": 5.7, "HSE06": 42.6}, "run_times": ["single points of the ground state in VASP, in PBEsol, then r²SCAN, then HSE06, 3 runs (291 to 292 atoms): 3,664 to 9,275 s each on 32 vCPUs (AMD EPYC, Intel Xeon).", "single points with a core hole in VASP, in PBEsol, then r²SCAN, then HSE06, 10 runs (291 to 292 atoms): 2,336 to 7,738 s each on 32 vCPUs (AMD EPYC, Intel Xeon).", "single points with a core hole in VASP, in PBEsol, then r²SCAN (291 atoms): 2,071 s on 32 vCPUs (AMD EPYC)."]}